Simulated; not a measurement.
{"material": "amorphous In₅₄Zn₄₆ oxide", "nominal_atomic_percent": {"In": 23.79, "O": 55.95, "Zn": 20.26}, "how_its_cells_were_made": "The learned potential PET-MAD-S 1.6 cooled 6 melts of about 101 atoms (starting temperature 3000 to 3300 K) at 66 to 650 K/ps, with its pressure corrected to DFT's, to 45% of their starting temperature, and then to 300 K in a few ps. VASP, in r²SCAN+rVV10 without spin, then relaxed each glass's atoms and volume at 0 K. Springs kept the hot anions from pairing. So fast a quench leaves more disorder than a real glass has, and the composition may really crystallise or unmix.", "cell": "Number 5 of 6. One cell's values scatter about the glass's.", "atoms_in_the_cell": {"In": 24, "O": 56, "Zn": 20}, "structure": {"method": "A learned potential's quench, last relaxed in r²SCAN+rVV10 by our DFT code.", "cubic_cell_side_angstrom": 10.89, "positions_angstrom": {"In": [[3.09, 5.67, 6.94], [6.38, 4.92, 8.61], [7.92, 2.04, 7.81], [8.35, 9.62, 5.6], [6.88, 5.99, 2.79], [3.64, 6.69, 10.67], [5.51, 10.42, 4.78], [0.61, 7.0, 9.57], [10.08, 1.44, 5.5], [0.86, 9.31, 3.9], [1.74, 1.77, 7.48], [7.23, 3.58, 0.67], [2.51, 9.02, 6.88], [4.26, 3.81, 1.82], [9.75, 4.16, 3.53], [9.91, 1.34, 10.83], [10.57, 6.74, 6.18], [10.36, 10.0, 8.3], [1.96, 4.09, 4.52], [4.92, 0.79, 1.4], [5.0, 2.95, 6.34], [2.2, 1.47, 10.52], [5.66, 7.93, 7.63], [9.35, 8.73, 1.03]], "O": [[8.31, 0.69, 6.26], [7.34, 10.02, 3.73], [6.61, 4.51, 4.23], [0.8, 5.02, 2.91], [6.37, 9.43, 6.36], [2.53, 7.85, 3.17], [1.26, 8.81, 8.52], [2.98, 2.78, 3.05], [6.64, 3.08, 9.62], [3.27, 1.08, 8.72], [6.94, 3.71, 6.89], [4.14, 9.22, 8.45], [7.56, 7.76, 1.48], [4.8, 10.18, 2.78], [10.21, 6.05, 8.17], [3.7, 5.15, 4.94], [7.83, 5.82, 9.98], [4.29, 4.19, 7.96], [7.05, 8.57, 9.25], [8.95, 10.8, 1.15], [1.34, 3.14, 9.03], [1.99, 0.09, 3.4], [3.92, 7.49, 6.35], [5.29, 1.64, 4.69], [3.12, 10.52, 0.51], [10.68, 8.24, 2.46], [1.93, 7.83, 0.31], [8.7, 2.24, 3.7], [9.86, 8.42, 9.92], [5.73, 5.12, 1.2], [9.9, 2.74, 7.22], [0.57, 0.18, 9.99], [5.2, 6.52, 9.32], [9.4, 8.5, 7.01], [0.78, 2.29, 1.0], [6.08, 2.41, 2.0], [0.16, 5.79, 0.35], [8.5, 4.88, 1.99], [5.85, 0.2, 10.51], [9.15, 3.2, 10.84], [3.61, 10.52, 5.86], [1.14, 5.07, 6.32], [2.86, 2.55, 5.93], [2.91, 4.82, 0.49], [0.36, 2.69, 4.26], [4.82, 8.19, 0.71], [5.71, 7.43, 3.69], [8.84, 0.51, 9.1], [1.08, 8.15, 5.6], [2.41, 6.08, 8.91], [7.11, 6.45, 7.24], [5.8, 1.42, 7.65], [4.01, 2.35, 0.22], [0.57, 0.23, 6.81], [9.28, 5.65, 4.97], [10.01, 10.46, 4.35]], "Zn": [[4.62, 9.58, 10.25], [3.19, 1.17, 4.53], [8.71, 0.37, 3.02], [3.94, 7.01, 4.32], [6.25, 8.83, 2.45], [1.08, 6.85, 2.05], [4.62, 10.87, 7.57], [1.75, 9.53, 10.32], [9.31, 5.2, 0.1], [10.87, 4.23, 7.84], [8.53, 7.27, 8.56], [6.59, 7.24, 10.7], [1.23, 1.7, 2.76], [1.06, 4.24, 1.06], [2.91, 4.2, 9.44], [3.32, 9.08, 1.95], [7.44, 10.33, 9.77], [7.53, 5.24, 5.76], [6.81, 2.62, 3.86], [5.11, 1.88, 9.45]]}}, "density": {"method": "The volume that VASP's r²SCAN+rVV10 gave after the learned potential's quench.", "known_error": "It was 4% from the measured density (root mean square) in 45 oxide glasses and dense films.", "g_per_cm3": 6.38}, "thermal_conductivity": {"method": "Calculated by the harmonic theory of Allen and Feldman, in r²SCAN+rVV10 without spin, by our plane-wave PAW DFT code. That relaxed the cell's atoms again at its volume, to 0.003 eV/Å, and found its force constants by perturbation theory, at 500 eV and Γ. They were interpolated to 4×4×4 wavevectors, with the long-ranged forces of the Born charges. A mode's diffusivity sums its couplings to the others by the heat flux, and we gave that sum's delta function a Gaussian's standard deviation of 0.95 meV, which is four spacings of the lower half of the modes. The modes have Bose–Einstein statistics, and the structure is frozen at every temperature. Anharmonicity, the long free paths of sound waves, any electrons' heat and a film's interfaces are left out.", "known_error": "It usually reads low, and it failed its check on films. For about 55 bulk oxide glasses at room temperature, it gave a median 0.8 of the measured value, and 0.65 to 1.1 for eight in ten. About a quarter of those were measured as diffusivities, which we multiplied by our own heat capacities. For 19 oxide and nitride films the median was 0.8 too, but that range was 0.5 to 1.6, and it predicted the changes between one laboratory's films no better than assuming none. In–Zn and In–Ga–Zn oxides read 0.45 to 0.75, and no oxide of Hf or Zr could be checked. Other temperatures are nearly unchecked, and the cold values can be much lower still, as Si₃N₄'s was at 100 K.", "at_300_k_w_per_m_k": 0.798, "along_x_y_and_z_at_300_k_w_per_m_k": [0.829, 0.831, 0.735], "by_temperature_w_per_m_k": {"100 K": 0.468, "150 K": 0.604, "200 K": 0.696, "250 K": 0.757, "300 K": 0.798, "400 K": 0.848, "500 K": 0.874, "600 K": 0.889}}, "dielectric_response": {"method": "Perturbation theory in r²SCAN+rVV10 by our DFT code, on a shifted 2×2×2 mesh, with the ions' part from the harmonic modes at Γ. One soft mode can dominate that part in a cell.", "known_error": "These weren't themselves checked against measurements. In 356 oxide cells both constants were a median 2% above those of a method in VASP, whose static constant erred by about 25% against measured oxides. That one was 1.6 to 1.8 times too high for five of nine films with much La or Zr, and only 0.4 to 0.6 of the four highest measured constants, those of Nb₂O₅, SrTa₂O₆, LaLuO₃ and a bismuth borate.", "electronic_dielectric_constant": 4.53, "static_dielectric_constant": 15.3, "mean_born_charges_e": {"In": 3.19, "O": -2.13, "Zn": 2.14}}, "notes_on_the_results": {"remarks": ["4 of the 6 melts showed Bragg peaks at first, and ended amorphous only when cooled again, faster."]}, "run_times": ["r²SCAN+rVV10 relaxation, perturbation theory with a field and Allen–Feldman sums in our DFT code (100 atoms): 726 s on 16 vCPUs (AMD EPYC)."]}